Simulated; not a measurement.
{"formula": "Ba(IO3)2·H2O", "space_group": "C2/c", "property": "point defect", "of": {"defect": "O vacancy", "site": ["O", "8f", 0.1847, 0.4076, 0.5007]}, "method": {"name": "r²SCAN supercell at one k-point, searched from several starting structures in PBEsol, corrected for its size, and set against HSE06's band edges", "program": "VASP 6.6.1, with our DFT code for the band edges and the permittivity, and pydefect 0.10.1 for the correction", "known_error": "Seven anion vacancies' levels were 0.6 eV from measured ones on average; formation energies were 0.5 eV off for Schottky and Frenkel pairs, nearly all in halides, and a like calculation of neutral oxygen vacancies was 0.8 eV off."}, "notes": ["The band edges are HSE06's, by our DFT code, 5.2 eV apart. Aligned by the mean electrostatic potential, HSE06's valence-band top lies 0.66 eV below r²SCAN's, and its conduction-band bottom 0.35 eV above r²SCAN's, whose gap is 4.20 eV with the supercell's settings. These values leave out spin–orbit coupling, which narrows the ground state's gap by 0.05 eV. Unless it is said below, a deep level stays put while those edges move, so its depth changes by that edge's shift.", "Only the nearest neighbours are listed, so longer bonds may be left out.", "The remaining notes are on the crystal's structure and ground state.", "The gap in r²SCAN is typically 20 to 30% too narrow, by our tests."], "caution": "Some of these results are doubtful; see the notes after them.", "structure": {"cell": {"a": 13.22, "b": 8.024, "c": 9.031, "beta": 131.3}, "sites": [["Ba", "4e", 0, 0.14, 0.25], ["H", "8f", 0.033, 0.2647, 0.8625], ["I", "8f", 0.1861, 0.4641, 0.6961], ["O", "4e", 0, 0.8045, 0.25], ["O", "8f", 0.0871, 0.3444, 0.0926], ["O", "8f", 0.1467, 0.0493, 0.6335], ["O", "8f", 0.1847, 0.4076, 0.5007]], "relaxed_in": "r²SCAN", "starting_structure": "a measured one from the Crystallography Open Database"}, "values": {"stable_charges": null, "transition_levels": null, "formation_energy_with_fermi_level_at_valence_band_top_eV": null, "formation_energy_with_fermi_level_in_mid_gap_eV": null}, "ground_state": {"method": "r²SCAN", "program": "our DFT code", "energy_above_hull_meV_per_atom": 0, "magnetic_order": "none"}, "notes_on_the_results": {"notes": ["Charges from +2 to 0 were calculated, in a supercell of 96 atoms whose images lie 12.1 Å apart. There, at one mean-value k-point, away from Γ, VASP relaxed nine defect structures with PBEsol, and then, with r²SCAN, the best at each charge that the defect held. A relaxation stops, often at its first step in the second functional, once it is predicted to gain under 4 meV more in the first or 8 meV in the second, and that gain is counted. One that runs out of steps may have up to 50 meV left. The size correction (after Kumagai and Oba) uses a static permittivity taken as 7 to 28 by axis. In our DFT code's perturbation theory with r²SCAN a polar vibration is too near zero in frequency to fix the permittivity, and that vibration is taken as real and very soft. Of three sites it is on the one that is lowest at a charge of +2, by 0.26 and 0.35 eV in PBEsol. Its other charges were started only there, and on another site its levels may differ. Of the four sites that O has, only three were calculated.", "The defect's levels aren't settled, since at a charge of +2 the whole cell rearranged. Started from the same rearrangement, the perfect supercell gains nothing that matters in PBEsol, so the rearrangement is the defect's own, and reaches too far for this cell.", "The study goes on without counting those runs of the defect, so none of the numbers below is settled. As the Fermi level rises through the gap, the defect's charge goes from +2 to +1, then 0. (+2/+1) lies 1.67 eV above the valence-band top and 3.54 eV below the conduction-band bottom: its electron traps itself on and around one I (one with 3 O neighbours). That comes from the closed shell's own orbital, counted from the band edge, which avoids the self-interaction that spreads such a carrier. This level moves with that edge, so HSE06's shift is no part of its depth. In our tests an electron that spreads this far over its neighbours came out up to 1 eV deeper than in HSE06, where that charge often wasn't stable. (+1/0) isn't settled: it comes out 2.23 eV above the valence-band top and 2.99 eV below the conduction-band bottom, but would move towards the trapped electron's level by as much as that one is too deep. The crossing (+2/0) doesn't depend on that, and lies 1.95 eV above the valence-band top.", "At a charge of +2, one I atom nearby moves 1.0 Å away from the site, and then has 3 O at 1.78 to 1.92 Å. At a charge of 0, one O atom nearby moves 3.0 Å, to lie between two empty sites, and then has 1 I at 1.80 Å, while one other O atom moves 2.6 Å towards the site. At a charge of +1 the defect has the trapped electron. 36% of its orbital is on one I, with 41% in all on three O nearby. The I's 3 bonds to O, of 1.78 to 1.92 Å, lengthen by between 0.01 and 0.68 Å. The I moves 0.49 Å relative to those neighbours. A bond breaks between one I and one O, which part from 2.29 to 2.89 Å.", "Formation energy, not settled: 1.52 eV with the Fermi level in mid-gap (−2.38 eV at the valence-band top and 1.52 eV at the conduction-band bottom), with a chemical potential, counted from the element at 0 K, of −0.19 eV for O, in equilibrium with I₂ gas at 1000 K and 1 bar, solid Ba(IO₃)₂ from the Materials Project and solid Ba₅I₂O₁₂ from the Materials Project. By these energies the crystal can't form from H₂, I₂ and O₂ at 1000 K and 1 bar (−0.71 eV for H, −1.06 eV for I and −1.10 eV for O), so the growth that needs the least of those gases is taken, whether or not it is the best. Where the energy is below zero, the defect would form until it had moved the Fermi level.", "At a charge of +1 the defect can capture a hole from the valence-band top, which frees 1.67 eV. Its luminescence isn't settled, since its levels aren't, so these numbers are only for information. The atoms then move, by 9.6 amu^½ Å in mass-weighted distance, and give 1.41 eV to phonons, so the emission peaks at 0.27 eV. Of that relaxation, 0.53 eV is the correction for the cell's size, mostly for the ions' polarisation beyond it. The motion and its forces are only those within the cell. By the forces that set off that motion, the phonons' mean energy is 31 meV, and so the Huang–Rhys factor is 46. That makes the band 0.49 eV wide at half its height in the cold, and 0.67 eV at 300 K. The two states' parabolas cross 0.01 eV up, which is the classical barrier to capture without light. Any error in HSE06's gap passes into these energies.", "At a charge of +2 at least one starting structure didn't settle, or rearranged the whole cell, and is left out. No run was made at a negative charge, since the search stops where PBEsol shows no level of the defect's own for more electrons, so such a state isn't ruled out.", "These further numbers aren't settled. Another state at a charge of +2 isn't counted, since the whole cell rearranged. If it is counted, then by r²SCAN's own states, at +2, +1 and 0, without the trapped one, (+2/0) lies 2.09 eV above the valence-band top."]}, "run_times": {"this_property": ["Our DFT code, r²SCAN single point (24 atoms, 3×3×3 k-mesh): 16 s on 4 vCPUs (Intel Xeon).", "Our DFT code, HSE06 single point with band energies (24 atoms, 16 k-points, bands at 2 k-points): 41 s on 16 vCPUs (AMD EPYC).", "Our DFT code, r²SCAN single point with band energies (24 atoms, 60 k-points, bands at 4 k-points): 8 s on 16 vCPUs (AMD EPYC).", "Our DFT code, r²SCAN DFPT Γ-point phonons, permittivity and Born charges with their ground state (24 atoms, 3×3×3 k-mesh, further k-points of its own for the field's response): 44 s on 16 vCPUs (AMD EPYC).", "pydefect, finite-size charge corrections, 17 runs: 2 to 4 s each on 4 vCPUs, summing to 42 s.", "Its runs, timed or not, include those on the perfect crystal, and any on an element, but not those behind its hull of competing phases."]}}